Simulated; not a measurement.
{"formula": "CH4ON2", "space_group": "P-42_1m", "property": "spin–orbit splittings at the band edges", "method": {"name": "r²SCAN with spin–orbit coupling", "program": "dft", "known_error": "In our tests on 11 semiconductors with no atom heavier than tellurium, r²SCAN's split-off energies were typically 5% under the measured ones (in Carrier and Wei, arXiv:cond-mat/0403409), while its gaps are usually too narrow, and its spin splittings have had only one test against measurement (Sakano et al., arXiv:1205.3005)."}, "notes": ["The bands, and so the gap, were made self-consistent with spin–orbit coupling, with no atom moved.", "The remaining notes are on the crystal's structure and ground state.", "In a crystal of molecules, the gap in r²SCAN+rVV10 was typically 35 to 45% narrower than by G₀W₀ in our tests."], "caution": "The crystal's structure or ground state is in some doubt; see the notes after the results.", "structure": {"cell": {"a": 5.465, "c": 4.654}, "sites": [["C", "2c", 0, 0.5, 0.1782], ["H", "4e", 0.1471, 0.6471, 0.5449], ["H", "4e", 0.2629, 0.7629, 0.2211], ["O", "2c", 0, 0.5, 0.9065], ["N", "4e", 0.1485, 0.6485, 0.3275]], "relaxed_in": "r²SCAN+rVV10", "starting_structure": "a measured one from the Crystallography Open Database"}, "values": {"r²SCAN_gap_without_the_coupling_eV": 5.63, "r²SCAN_gap_with_the_coupling_eV": 5.63, "valence_top_at": "Γ", "conduction_bottom_at": "Γ", "valence_spin_splitting_meV": 0, "valence_spin_splitting_coefficient_α_eV_Å": "under 0.05", "conduction_spin_splitting_meV": 0, "conduction_spin_splitting_coefficient_α_eV_Å": "under 0.05"}, "measured": ["Measured: optical gap 6.18 eV (optical data)."], "ground_state": {"method": "r²SCAN+rVV10", "program": "dft", "energy_above_hull_meV_per_atom": 2, "magnetic_order": "none"}, "notes_on_the_results": {"notes": ["Without the coupling, neither edge is a threefold level that lies clear of the other bands, so no split-off energy is given.", "Spins at the valence edge: the band's two branches lie within 1 meV of each other. Near Γ they have no splitting that is linear in k, or one with a coefficient under 0.05 eV Å.", "Spins at the conduction edge: the band's two branches lie within 1 meV of each other. Near Γ they have no splitting that is linear in k, or one with a coefficient under 0.05 eV Å.", "The remaining notes are on the crystal's structure and ground state.", "Learned potentials relaxed some other structures of this formula and put them higher, and DFT didn't calculate them, so one may still be lower."]}, "run_times": {"this_property": ["r²SCAN single point, 2 runs (16 atoms): 4 s (72 k-points) and 9 s (256 k-points) on 4 vCPUs (AMD EPYC).", "r²SCAN single point with band energies, 2 runs (16 atoms, 72 k-points): 7 s (bands at 3 k-points) and 9 s (bands at 61 k-points) on 4 vCPUs (AMD EPYC).", "r²SCAN+SOC single point with band energies (16 atoms, 72 k-points, with a search for the band edges over many further k-points): 12 s on 16 vCPUs (AMD EPYC).", "Together these used 5.1 vCPU-minutes."]}}